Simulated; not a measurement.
{"formula": "CaV3O6", "space_group": "P4_2/nmc", "property": "band gap", "method": {"name": "HSE06, without phonons or spin–orbit coupling", "program": "dft", "known_error": "In our tests HSE06 and r²SCAN disagreed on which magnets are half-metals, as on Co₂MnSi and Co₂FeSi, and we have no test of one spin's gap against measurement."}, "notes": ["HSE06 exaggerates a metal's splitting of the spins, and can make a half-metal of one that really has no such gap, or no moments.", "The calculation keeps the crystal's symmetry, so it could miss a gap that needs orbitals or charges to order, or atoms to pair.", "The remaining notes are on the crystal's structure and ground state.", "r²SCAN+U can choose the wrong magnetic order, or give one to a crystal that really has none."], "caution": "The crystal's structure or ground state is in some doubt; see the notes after the results.", "structure": {"origin_choice": 2, "cell": {"a": 7.45, "c": 7.492}, "sites": [["Ca", "4d", 0.25, 0.25, 0.2216], ["V", "2a", 0.75, 0.25, 0.75], ["V", "2b", 0.75, 0.25, 0.25], ["V", "8e", 0, 0, 0], ["O", "8f", 0.0635, 0.9365, 0.25], ["O", "8g", 0.25, 0.0578, 0.9648], ["O", "8g", 0.25, 0.559, 0.5875]], "relaxed_in": "r²SCAN+U (U = 1 eV on V)", "starting_structure": "a calculated one from the Open Quantum Materials Database"}, "values": {"band_gap_eV": 0.0, "gap_of_one_spin_eV": 4.89, "sizes_of_the_largest_moments_within_atomic_spheres_μB": {"V": 1.58}}, "ground_state": {"method": "r²SCAN+U", "program": "dft", "energy_above_hull_meV_per_atom": 44, "band_gap_eV": 0.0, "magnetic_order": "ferromagnetic"}, "notes_on_the_results": {"notes": ["It is a half-metal in HSE06: the minority spin has a gap of 4.89 eV, with the Fermi level about 3.0 eV above the gap's lower edge.", "In r²SCAN+U it is a half-metal too.", "The remaining notes are on the crystal's structure and ground state.", "The crystal comes out as a metal with its U, which suits insulators: a U favours moments, and an order of charges or orbitals that would open a gap can be missed."]}, "run_times": {"this_property": ["HSE06 single point with band energies, 2 runs (40 atoms, 45 k-points, bands at 9 k-points, spin-polarised): 25 to 34 min each on 32 vCPUs.", "PBEsol+U single point, 2 runs (40 atoms, 8 k-points, spin-polarised): 13 to 18 s each on 4 vCPUs (Intel Xeon 6975P-C).", "PBEsol+U search for the lowest filling of the orbitals (40 atoms, 8 k-points, spin-polarised, light settings): 4.4 min on 4 vCPUs (AMD EPYC 9R45).", "Together these used 32 vCPU-hours."]}}